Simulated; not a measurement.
{"what": "the N 1s, Ga 2p and Si 2p XPS lines at a defect", "defect": "interstitial H", "place": "1.7 Å into the amorphous Si₃N₄ from interface 1, the metal face, (0001), of Al₀.₂₅Ga₀.₇₅N under Si₃N₄", "stack": "Si₃N₄ on the polar faces of Al₀.₂₅Ga₀.₇₅N", "series": ["XPS lines: interstitial H in a stack of Si₃N₄ on the polar faces of Al₀.₂₅Ga₀.₇₅N, by its depth at interface 1, the metal face, (0001), of Al₀.₂₅Ga₀.₇₅N under Si₃N₄"], "model": "The clean cell has 292 atoms and is 11.5 × 11.5 Å in the plane. It repeats 12 Å of Al₀.₂₅Ga₀.₇₅N and 11 Å of amorphous Si₃N₄, with no vacuum. In the plane the Al₀.₂₅Ga₀.₇₅N has r²SCAN's lattice constant of GaN (a = 3.184 Å). About a quarter of each plane's cations are Al, at random, but its band edges are an ordered alloy's. The film is one small network of about 3.0 g/cm³, which stands in for the glass. 10% of its atoms are H, which its band edges and permittivity leave out. Interface 1 has ten Ga–N and three Al–N bonds to the film. Interface 2 has seven N–Si bonds to the film, with three threefold N atoms left unbonded to it. Both faces' bonding was chosen by counting electrons, to fill every bond and to offset the crystal's polarisation. In r²SCAN the highest filled level, which lies mostly on N in the film, is 0.5 eV over the channel's valence edge. The cell has one twofold N atom, five fourfold N atoms and one fivefold Si atom. The cell has the bonds of a model of Si₃N₄ on the polar faces of GaN. That is one of 48 networks that were annealed by switching bonds under a model of springs, with 21 H atoms on chosen sorts of site. The learned potential PET-MAD relaxed the lowest, and r²SCAN chose among eight for a low energy, a clean gap, a small field in the channel and a usual density. The cell was aged until 47 anneals and pushes with PET-MAD proposed nothing that r²SCAN put 0.01 eV lower. r²SCAN then relaxed its atoms and its period. A real interface has many local structures, and this is only one.", "method": "XPS binding energies by ΔSCF in VASP 6.6.1, with plane waves to 420 eV and PAW potentials, in the screened hybrid HSE06, the meta-GGA r²SCAN and the GGA PBEsol, each self-consistent. A binding energy is the total energy with one core electron taken from one atom, less the ground state's, with the atoms held. The valence electrons relax about the hole. The hole is spherical and has no spin, and the other core electrons are frozen, so there are no multiplets, spin–orbit splittings, satellites or widths. The structures were relaxed beforehand in our DFT code's HSE06. The runs have the one k-point (¼, ¼, ¼). The electron leaves the cell, and the hole's periodic images are removed by this study's own solution of Komsa and Pasquarello's model, with the layers' calculated optical permittivities. That leaves a lone hole at its nearest interface, with the thick layer on each side going on for ever, and with any layer of under 8.5 Å between them as it is. No layer has free carriers. The defect has the lowest form that a search found near its site, from starts that were built by rule or proposed by learned potentials. It's named as it was built, and its bonds show what it became. Only a few of the added and near atoms have a hole. Most near ones were picked for a bond to an added atom or for the largest change of their potential in our DFT code, so they aren't typical. Each charge has the spin that a search for lower electronic states found in our DFT code, and keeps it with the hole. Of the charges that stayed at the defect, those given are up to three that HSE06 has lowest as the Fermi level crosses the gap of Al₀.₂₅Ga₀.₇₅N, with the one at its top, and the neutral one of a bare O vacancy. None under −4 was tried, and those over +4 only for some impurities and added protons. The defect's own images are removed by that model too, with static permittivities, and its cell is lined up with the clean stack at the far atoms. The PAW files are Al_GW, Ga_d, H, N and Si_GW. VASP's warning from BRMIX comes once, as a charged cell's run starts from neutral atoms' densities, and is harmless there. Where mixing didn't settle, a run went on by direct minimisation, and any error from FEXCP is that first try's.", "known_errors": "Against measurements, this study's HSE06 values (r²SCAN's at metals) were off on average by 0.32 eV (28.4%) in 55 shifts of atoms at interfaces or defects (with the right sign in 50 of the 51 of 0.3 eV or more), 0.33 eV (12.1%) in 16 shifts between layers (with the right sign in 16 of the 16 of 0.3 eV or more) and 0.42 eV (42% of a typical shift of 1 eV) in 38 lines counted from another element's or from a metal's Fermi level. Our marks are 25% with nine right signs in ten for each of the first two groups, and 0.5 eV for the third. By those, the first misses. Without GeO₂'s values, whose miss led us to change Ge's PAW file, the first group was 0.29 eV (26.6%) off, and the first misses. 49 more measured values have no calculated one. A measured peak's assignment to a bonding is itself often inferred, and some were measured on another shell, as Ga's and Ge's 3d. Of the shifts in the first two groups, Ga's 6 were 0.39 eV (55%) off, too small; Si's 36 were 0.20 eV (10.8%) off. As a test of the frozen core, HSE06's shifts between gas molecules were set against all-electron ΔSCF in PySCF: N 1s was, on average over 5 shifts, 0.07 eV (2%) off; Ga 2p was, on average over 2 shifts, 0.08 eV (5%) too large; Si 2p was, on average over 5 shifts, 0.26 eV (12%) too large. In r²SCAN, a cell of twice the area moved six shifts in three clean stacks by up to 0.04 eV (4% of a shift of 1 eV), and a 4 × 4 mesh of k-points by up to 0.01. A shift between two layers includes this model's interface dipole. Its error can only be judged from the band offsets, which have the functional's own error too. In our DFT code's HSE06 its barrier for holes from Al₀.₂₅Ga₀.₇₅N into amorphous Si₃N₄, at its (0001) face, is 0.83 eV (19% of the latter layer's calculated gap) under one laboratory's measurement. Over this study's defects the size checks average 0.02, 0.03 and 0.07 eV at charges 0, ±1 and ±2 (about 9, 3 and 6% of the initial-state changes), though far-reaching forms have none. At ±3 and ±4, where few have one, the correction for the defect's images averages 0.4 eV (25%). No higher charge has one, so those are the least sure. ", "notes": ["With the defect in charge +1, the stack's own bond Ga137–H160 has broken; 5 bonds beyond the defect's own atoms have formed or broken, so the changes include a rearrangement of the stack.", "With the defect in charge −1, the stack's own bond Ga137–H160 has broken."], "conventions": "A shift is positive where the binding energy is higher, and counts from a layer's mean line in the clean stack: N 1s and Ga 2p from that of the Al₀.₂₅Ga₀.₇₅N and Si 2p from that of the amorphous Si₃N₄. A mean line is that of the layer's regular inner atoms, with their mean initial state and the mean screening of up to three of them. A shift's initial-state part is that of the core's Kohn–Sham level in the ground state, and its final-state part is the rest, which comes from how the hole is screened. Each binding energy is calculated as a difference from the same line in a gas, and put on an absolute scale by the measured N 1s at 405.56 eV in NH₃ (as given in Huang, J. Chem. Theory Comput., 20, 7990, 2024) and Si 2p at 107.3 eV in SiH₄ (as given in Ozaki, arXiv:1607.05544, 2016). A shift uses no measured value. The valence edge of Al₀.₂₅Ga₀.₇₅N is its bulk's, at the layer's middle in the clean stack, in each functional's own bands, and a crystal's includes spin–orbit coupling. Its distance from this cell's last filled level is our DFT code's, with r²SCAN's for PBEsol. A measurement from the Fermi level is higher by that level's height over the edge. An IAO charge is an atom's charge in our DFT code's intrinsic atomic orbitals, in HSE06, without the hole. Atoms keep their numbers in the clean stack. A depth counts from the plane that divides two layers, which an interface's own atoms can lie on either side of. Interface 1 is the metal face, (0001), of Al₀.₂₅Ga₀.₇₅N under Si₃N₄. Interface 2 is the N face, (000-1), of Al₀.₂₅Ga₀.₇₅N under Si₃N₄. Added atoms follow the last. A change is an atom's binding energy with the defect, less its own in the clean stack. Places in Å count from the defect's centre, with z across the layers. A size check is what a cell of twice the area, relaxed again, would add to a line's initial-state part, going by the potential at that atom in our DFT code's HSE06. The values don't include it.", "mean_lines_of_the_clean_stack": [{"line": "Ga 2p", "layer": "Al₀.₂₅Ga₀.₇₅N", "inner_atoms": 33, "of_which_a_hole_counts_in_the_mean": 1, "shift_eV": "the zero", "Ga 2p binding energy from the valence edge of Al₀.₂₅Ga₀.₇₅N, less that of gaseous GaCl₃ from the vacuum, eV": {"HSE06": -11.27, "r²SCAN": -10.68, "PBEsol": -10.37}, "standard_deviation_of_their_initial_state_shifts_in_PBEsol_eV": 0.07, "slope_of_the_layer's_initial_state_shifts_along_z_in_PBEsol_eV_per_nm": -0.14, "part of the line that is screening by the other layers, in the continuum model, eV": 0.01}, {"line": "N 1s", "layer": "Al₀.₂₅Ga₀.₇₅N", "inner_atoms": 45, "of_which_a_hole_counts_in_the_mean": 1, "shift_eV": "the zero", "N 1s binding energy from the valence edge of Al₀.₂₅Ga₀.₇₅N, eV": {"HSE06": 395.01, "r²SCAN": 395.48, "PBEsol": 395.91}, "standard_deviation_of_their_initial_state_shifts_in_PBEsol_eV": 0.23, "slope_of_the_layer's_initial_state_shifts_along_z_in_PBEsol_eV_per_nm": -0.14, "part of the line that is screening by the other layers, in the continuum model, eV": 0.01}, {"line": "Si 2p", "layer": "amorphous Si₃N₄", "inner_atoms": 28, "of_which_a_hole_counts_in_the_mean": 3, "shift_eV": "the zero", "Si 2p binding energy from the valence edge of Al₀.₂₅Ga₀.₇₅N, eV": {"HSE06": 99.85, "r²SCAN": 100.35, "PBEsol": 100.45}, "standard_deviation_of_their_initial_state_shifts_in_PBEsol_eV": 0.46, "slope_of_the_layer's_initial_state_shifts_along_z_in_PBEsol_eV_per_nm": 0.28, "part of the line that is screening by the other layers, in the continuum model, eV": -0.02}, {"line": "N 1s", "layer": "amorphous Si₃N₄", "inner_atoms": 38, "of_which_a_hole_counts_in_the_mean": 3, "shift_eV": {"HSE06": 0.16, "r²SCAN": 0.19, "PBEsol": 0.14}, "N 1s binding energy from the valence edge of Al₀.₂₅Ga₀.₇₅N, eV": {"HSE06": 395.16, "r²SCAN": 395.67, "PBEsol": 396.05}, "standard_deviation_of_their_initial_state_shifts_in_PBEsol_eV": 0.32, "slope_of_the_layer's_initial_state_shifts_along_z_in_PBEsol_eV_per_nm": 0.28, "part of the line that is screening by the other layers, in the continuum model, eV": -0.02}], "the_same_atoms_in_the_clean_stack": [{"atom": "N157", "place": "1.4 Å into the amorphous Si₃N₄ from interface 1", "bonds_angstrom": {"H158": 1.026, "Si214": 1.889, "Si201": 1.925, "Ga140": 2.109}, "iao_charge": -0.85, "N 1s shift, eV": {"HSE06": 1.67, "r²SCAN": 1.68, "PBEsol": 1.49}, "parts_of_PBEsol's_shift_eV": {"initial_state": 1.11, "final_state": 0.38}}, {"atom": "Ga137", "place": "0.6 Å into the Al₀.₂₅Ga₀.₇₅N from interface 1", "bonds_angstrom": {"H160": 1.607, "N121": 1.96, "N124": 1.978, "N132": 1.984}, "iao_charge": 0.7, "Ga 2p shift, eV": {"HSE06": -0.11, "r²SCAN": -0.09, "PBEsol": -0.09}, "parts_of_PBEsol's_shift_eV": {"initial_state": -0.03, "final_state": -0.06}}, {"atom": "Si201", "place": "2.1 Å into the amorphous Si₃N₄ from interface 1", "bonds_angstrom": {"N272": 1.75, "N278": 1.794, "N241": 1.844, "N157": 1.925}, "iao_charge": 1.4, "Si 2p shift, eV": {"HSE06": 0.6, "r²SCAN": 0.51, "PBEsol": 0.48}, "parts_of_PBEsol's_shift_eV": {"initial_state": 0.74, "final_state": -0.26}}], "with_the_defect": [{"charge": "+1", "net_spin_moment_mu_B": 0, "Fermi levels at which our DFT code's HSE06 has it lowest of the charges that stayed at the defect, in eV over the valence edge of Al₀.₂₅Ga₀.₇₅N where that layer comes nearest, in a gap of 3.72 eV": [0.0, 3.12], "place": "1.8 Å into the amorphous Si₃N₄ from interface 1", "new_bonds_angstrom": {"N157–H293": 1.04, "H160–Si201": 1.51, "Si215–N238": 1.89}, "broken_bonds_angstrom": {"Ga137–H160": 2.61, "N157–Si201": 3.17, "Si215–N278": 2.95}, "atoms_with_a_hole": [{"atom": "N157", "which": "bonded to the added H", "place": "1.2 Å into the amorphous Si₃N₄ from interface 1", "bonds_angstrom": {"H158": 1.033, "H293": 1.037, "Si214": 1.79, "Ga140": 1.985}, "iao_charge": -0.81, "N 1s shift, eV": {"HSE06": 1.72, "r²SCAN": 1.74, "PBEsol": 1.53}, "parts_of_PBEsol's_shift_eV": {"initial_state": 0.62, "final_state": 0.91}, "change_eV": {"HSE06": 0.05, "r²SCAN": 0.07, "PBEsol": 0.05}, "parts_of_PBEsol's_change_eV": {"initial_state": -0.49, "final_state": 0.54}, "size_check_eV": -0.11}, {"atom": "Ga137", "which": "4.4 Å from the defect's centre", "place": "1.0 Å into the Al₀.₂₅Ga₀.₇₅N from interface 1", "bonds_angstrom": {"N121": 1.891, "N132": 1.892, "N124": 1.893}, "bond_angles_degrees": [113, 119, 121], "iao_charge": 0.92, "Ga 2p shift, eV": {"HSE06": 1.2, "r²SCAN": 1.1, "PBEsol": 1.02}, "parts_of_PBEsol's_shift_eV": {"initial_state": 1.08, "final_state": -0.06}, "change_eV": {"HSE06": 1.31, "r²SCAN": 1.19, "PBEsol": 1.12}, "parts_of_PBEsol's_change_eV": {"initial_state": 1.11, "final_state": 0.01}, "size_check_eV": 0.04}, {"atom": "Si201", "which": "2.3 Å from the defect's centre", "place": "2.1 Å into the amorphous Si₃N₄ from interface 1", "bonds_angstrom": {"H160": 1.513, "N278": 1.683, "N272": 1.735, "N241": 1.779}, "iao_charge": 1.23, "Si 2p shift, eV": {"HSE06": -0.81, "r²SCAN": -0.82, "PBEsol": -0.77}, "parts_of_PBEsol's_shift_eV": {"initial_state": -0.69, "final_state": -0.08}, "change_eV": {"HSE06": -1.4, "r²SCAN": -1.33, "PBEsol": -1.25}, "parts_of_PBEsol's_change_eV": {"initial_state": -1.43, "final_state": 0.18}, "size_check_eV": 0.02}], "near_atoms_angstrom": {"H293": [0.0, 0.0, 0.0], "N157": [-0.36, 0.78, -0.59], "H158": [0.41, 1.47, -0.56], "N278": [0.82, -1.44, 0.89], "H160": [-1.52, -1.51, -0.55], "Si201": [-0.56, -2.25, 0.35], "Si214": [-1.67, 1.79, 0.08], "Ga140": [-0.47, 0.28, -2.51], "N266": [2.74, -0.16, -0.74], "Si231": [2.42, -1.43, 0.42], "H178": [0.15, -1.12, 2.7], "N236": [-1.54, 1.76, 1.8], "Si191": [-1.66, 0.22, 2.65], "N281": [-2.81, -0.42, 1.53], "Si208": [2.93, 1.48, -0.21], "N127": [0.83, -1.06, -3.04], "N243": [1.86, 2.75, -0.64], "Ga137": [-2.71, -2.06, -2.81]}, "PBEsol's initial-state changes of the near atoms' lines, with no hole, eV": {"N157 1s": -0.49, "N278 1s": -0.49, "Si201 2p": -1.43, "Si214 2p": 0.02, "Ga140 2p": 0.25, "N266 1s": 0.07, "Si231 2p": 0.14, "N236 1s": 0.21, "Si191 2p": 0.21, "N281 1s": 0.22, "Si208 2p": 0.46, "N127 1s": 0.47, "N243 1s": 0.77}}, {"charge": "−1", "net_spin_moment_mu_B": 0, "Fermi levels at which our DFT code's HSE06 has it lowest of the charges that stayed at the defect, in eV over the valence edge of Al₀.₂₅Ga₀.₇₅N where that layer comes nearest, in a gap of 3.72 eV": [3.13, 3.72], "place": "0.9 Å into the amorphous Si₃N₄ from interface 1", "new_bonds_angstrom": {"Ga137–H293": 1.55, "H160–Si201": 1.42}, "broken_bonds_angstrom": {"Ga137–H160": 2.71, "N157–Si201": 2.96}, "atoms_with_a_hole": [{"atom": "N157", "which": "3.9 Å from the defect's centre", "place": "1.2 Å into the amorphous Si₃N₄ from interface 1", "bonds_angstrom": {"H158": 1.018, "Si214": 1.705, "Ga140": 1.89}, "bond_angles_degrees": [103, 106, 117], "iao_charge": -1.0, "N 1s shift, eV": {"HSE06": -1.28, "r²SCAN": -1.21, "PBEsol": -1.22}, "parts_of_PBEsol's_shift_eV": {"initial_state": -1.87, "final_state": 0.65}, "change_eV": {"HSE06": -2.95, "r²SCAN": -2.88, "PBEsol": -2.71}, "parts_of_PBEsol's_change_eV": {"initial_state": -2.98, "final_state": 0.27}, "size_check_eV": -0.04}, {"atom": "Ga137", "which": "bonded to the added H", "place": "0.7 Å into the Al₀.₂₅Ga₀.₇₅N from interface 1", "bonds_angstrom": {"H293": 1.55, "N121": 1.976, "N124": 1.982, "N132": 1.991}, "iao_charge": 0.64, "Ga 2p shift, eV": {"HSE06": -0.82, "r²SCAN": -0.78, "PBEsol": -0.75}, "parts_of_PBEsol's_shift_eV": {"initial_state": -0.69, "final_state": -0.06}, "change_eV": {"HSE06": -0.71, "r²SCAN": -0.69, "PBEsol": -0.66}, "parts_of_PBEsol's_change_eV": {"initial_state": -0.66, "final_state": 0.0}, "size_check_eV": 0.01}, {"atom": "Si201", "which": "2.7 Å from the defect's centre", "place": "2.2 Å into the amorphous Si₃N₄ from interface 1", "bonds_angstrom": {"H160": 1.424, "N272": 1.757, "N278": 1.779, "N241": 1.793}, "iao_charge": 1.21, "Si 2p shift, eV": {"HSE06": -1.3, "r²SCAN": -1.29, "PBEsol": -1.23}, "parts_of_PBEsol's_shift_eV": {"initial_state": -1.18, "final_state": -0.05}, "change_eV": {"HSE06": -1.89, "r²SCAN": -1.8, "PBEsol": -1.71}, "parts_of_PBEsol's_change_eV": {"initial_state": -1.91, "final_state": 0.2}, "size_check_eV": 0.0}], "near_atoms_angstrom": {"H293": [0.0, 0.0, 0.0], "Ga137": [0.21, 0.11, -1.53], "H160": [1.55, 1.05, 0.63], "Si201": [2.39, 0.12, 1.3], "N121": [-1.57, -0.42, -2.21], "N291": [-1.68, -0.08, 2.22], "N240": [-1.24, -2.52, 0.61], "N132": [1.5, -1.24, -2.21], "Si203": [-0.16, 0.27, 2.97], "N124": [0.71, 1.91, -2.19], "H159": [-2.94, 0.61, -0.01], "H154": [1.43, -2.55, 0.73], "N241": [1.44, -0.58, 2.65], "N281": [0.18, 1.82, 2.5], "Ga142": [-1.82, -2.19, -1.35], "N272": [2.95, -1.16, 0.23], "Si229": [-1.87, -1.74, 1.92], "N157": [2.57, 2.9, 0.32]}, "PBEsol's initial-state changes of the near atoms' lines, with no hole, eV": {"Ga137 2p": -0.66, "Si201 2p": -1.91, "N121 1s": -0.63, "N291 1s": -0.35, "N240 1s": -0.39, "N132 1s": -0.41, "Si203 2p": -0.25, "N124 1s": -0.43, "N241 1s": -0.52, "N281 1s": -0.44, "Ga142 2p": -0.29, "N272 1s": -0.44, "Si229 2p": -0.32}}], "agreement_of_the_functionals_on_the_changes": {"margin": 0.1, "all methods": {"on_each_atom's_sign": {"agree": 5, "disagree": 0, "too_close_to_tell": 1}, "on_each_pair's_order": {"agree": 15, "disagree": 0}}, "r²SCAN against HSE06": {"on_each_atom's_sign": {"agree": 5, "disagree": 0, "too_close_to_tell": 1}, "on_each_pair's_order": {"agree": 15, "disagree": 0}, "mean_difference": 0.025, "mean_absolute_difference_as_percent_of_the_mean_size": 4.7, "mean_absolute_difference_in_changes_between_atoms_as_percent_of_their_mean_size": 4.5}, "PBEsol against HSE06": {"on_each_atom's_sign": {"agree": 5, "disagree": 0, "too_close_to_tell": 1}, "on_each_pair's_order": {"agree": 15, "disagree": 0}, "mean_difference": 0.0717, "mean_absolute_difference_as_percent_of_the_mean_size": 9.7, "mean_absolute_difference_in_changes_between_atoms_as_percent_of_their_mean_size": 10.0}}, "median minutes for one hole on 32 CPUs, with each functional starting from the last one's orbitals": {"PBEsol": 4.7, "r²SCAN": 6.0, "HSE06": 44.0}, "run_times": ["single points of the ground state in VASP, in PBEsol, then r²SCAN, then HSE06, 3 runs (292 to 293 atoms): 3,664 to 4,789 s each on 32 vCPUs (AMD EPYC).", "single points with a core hole in VASP, in PBEsol, then r²SCAN, then HSE06, 17 runs (292 to 293 atoms): 2,097 to 4,225 s each on 32 vCPUs (AMD EPYC, Intel Xeon)."]}